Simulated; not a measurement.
{"series": "Responses to fields and strains: ZrO2 with 2n Gd on cation sites and n anion vacancies, in a cell of 32 formula units, as a (111) film at +2% strain", "what_changes": "the number n", "about": "These values are gathered from the members' own records, and the series may have further members that aren't given here. A pair of members is compared in the methods that have both. The methods disagree on it if two put it in opposite orders, each by more than any stated margin, and it's otherwise too close to tell if one is within that margin. Signs are counted likewise. A percentage is null where the mean size is within the margin. Agreement between methods doesn't show that they're right.", "quantities": [{"quantity": "the polar phase's static permittivity normal to the film", "methods_and_checks": ["DFT, for one domain at 0 K, from structures that the learned potential PET-MAD proposed. Each functional has its own relaxations. Against measurements, the static permittivity of stress-free cells in r²SCAN+rVV10 had errors of −31 to +145% (8 values) in HfO2 and its alloys and −11 to +27% (6 values) in ZrO2 and its alloys."], "members": [{"member": "n = 0 (Zr32O64)", "r²SCAN+rVV10": 26.5, "r²SCAN": 27.6, "PBEsol": 27.9, "LDA": 25.9}, {"member": "n = 1 (Zr30Gd2O63)", "r²SCAN+rVV10": 30.6, "r²SCAN": 31.2, "PBEsol": 31.5, "LDA": 32.4}, {"member": "n = 2 (Zr28Gd4O62)", "note": "In every method the polar cell lies 26 to 29% of the way from the pure phase to the tetragonal phase, so its piezoelectric constants can be far from an undistorted one's. Of two searches for the stress-free polar phase, before any neutral vacancy was added, the less distorted cell was kept, which lay 16% of the way to another phase or variant. The other, at 45%, was 22 meV per formula unit lower in r²SCAN+rVV10. The polar phase's ions don't respond linearly to fields of ±1 MV/cm in r²SCAN+rVV10, so its linear values may hold only for much smaller ones.", "r²SCAN+rVV10": 33.7, "r²SCAN": 32.2, "PBEsol": 31.7}], "agreement": {"margin": 0.3, "all methods": {"on_each_member's_sign": {"agree": 3, "disagree": 0}, "on_each_pair's_order": {"agree": 2, "disagree": 0, "too_close_to_tell": 1}}, "r²SCAN against r²SCAN+rVV10": {"on_each_member's_sign": {"agree": 3, "disagree": 0}, "on_each_pair's_order": {"agree": 3, "disagree": 0}, "mean_difference": 0.0667, "mean_absolute_difference_as_percent_of_the_mean_size": 3.5, "mean_absolute_difference_in_changes_between_members_as_percent_of_their_mean_size": 36.1}, "PBEsol against r²SCAN+rVV10": {"on_each_member's_sign": {"agree": 3, "disagree": 0}, "on_each_pair's_order": {"agree": 2, "disagree": 0, "too_close_to_tell": 1}, "mean_difference": 0.1, "mean_absolute_difference_as_percent_of_the_mean_size": 4.7, "mean_absolute_difference_in_changes_between_members_as_percent_of_their_mean_size": 47.2}, "LDA against r²SCAN+rVV10": {"on_each_member's_sign": {"agree": 2, "disagree": 0}, "on_each_pair's_order": {"agree": 1, "disagree": 0}, "mean_difference": 0.6, "mean_absolute_difference_as_percent_of_the_mean_size": 4.2, "mean_absolute_difference_in_changes_between_members_as_percent_of_their_mean_size": 58.5}}}, {"quantity": "the polar phase's e33, in C/m²", "methods_and_checks": ["DFT, for one domain at 0 K, from structures that the learned potential PET-MAD proposed. Each functional has its own relaxations. Signs are for an axis along the polarisation, as counted from the fluorite structure. This quantity wasn't checked against measurements in HfO2 or ZrO2."], "members": [{"member": "n = 0 (Zr32O64)", "r²SCAN+rVV10": -1.62, "r²SCAN": -1.57, "PBEsol": -1.53, "LDA": -1.61}, {"member": "n = 1 (Zr30Gd2O63)", "r²SCAN+rVV10": -0.73, "r²SCAN": -0.78, "PBEsol": -0.67, "LDA": -0.23}, {"member": "n = 2 (Zr28Gd4O62)", "note": "In every method the polar cell lies 26 to 29% of the way from the pure phase to the tetragonal phase, so its piezoelectric constants can be far from an undistorted one's. Of two searches for the stress-free polar phase, before any neutral vacancy was added, the less distorted cell was kept, which lay 16% of the way to another phase or variant. The other, at 45%, was 22 meV per formula unit lower in r²SCAN+rVV10. The polar phase's ions don't respond linearly to fields of ±1 MV/cm in r²SCAN+rVV10, so its linear values may hold only for much smaller ones.", "r²SCAN": -0.94, "PBEsol": -0.7}]}, {"quantity": "the polar phase's d33 with its plane clamped, in pm/V", "methods_and_checks": ["DFT, for one domain at 0 K, from structures that the learned potential PET-MAD proposed. Each functional has its own relaxations. Signs are for an axis along the polarisation, as counted from the fluorite structure. This quantity wasn't checked against measurements in HfO2 or ZrO2."], "members": [{"member": "n = 0 (Zr32O64)", "r²SCAN+rVV10": -1.13, "r²SCAN": -1.21, "PBEsol": -0.85, "LDA": -0.52}, {"member": "n = 1 (Zr30Gd2O63)", "r²SCAN+rVV10": 2.95, "r²SCAN": 2.6, "PBEsol": 3.19, "LDA": 7.03}, {"member": "n = 2 (Zr28Gd4O62)", "note": "In every method the polar cell lies 26 to 29% of the way from the pure phase to the tetragonal phase, so its piezoelectric constants can be far from an undistorted one's. Of two searches for the stress-free polar phase, before any neutral vacancy was added, the less distorted cell was kept, which lay 16% of the way to another phase or variant. The other, at 45%, was 22 meV per formula unit lower in r²SCAN+rVV10. The polar phase's ions don't respond linearly to fields of ±1 MV/cm in r²SCAN+rVV10, so its linear values may hold only for much smaller ones.", "r²SCAN": 6.42, "PBEsol": 6.29}]}, {"quantity": "the tetragonal phase's static permittivity normal to the film, with its fourfold axis at about 55° to the film's normal", "methods_and_checks": ["DFT, for one domain at 0 K, from structures that the learned potential PET-MAD proposed. Each functional has its own relaxations. Against measurements, the static permittivity of stress-free cells in r²SCAN+rVV10 had errors of −31 to +145% (8 values) in HfO2 and its alloys and −11 to +27% (6 values) in ZrO2 and its alloys."], "members": [{"member": "n = 0 (Zr32O64)", "r²SCAN+rVV10": 32.8, "r²SCAN": 33.8, "PBEsol": 34.2, "LDA": 31.1}, {"member": "n = 1 (Zr30Gd2O63)", "note": "In every method the tetragonal cell has distorted with the cell's own period, and only 50 to 65% of the Hf and Zr that could have eight bonds keep them. That can halve its permittivity.", "r²SCAN+rVV10": 28.1, "r²SCAN": 29.1, "PBEsol": 29.8, "LDA": 27.2}, {"member": "n = 2 (Zr28Gd4O62)", "note": "In every method the tetragonal cell has distorted with the cell's own period, and only 38 to 57% of the Hf and Zr that could have eight bonds keep them. That can halve its permittivity.", "r²SCAN+rVV10": 26.0, "r²SCAN": 26.5, "PBEsol": 27.2, "LDA": 25.9}], "agreement": {"margin": 0.3, "all methods": {"on_each_member's_sign": {"agree": 3, "disagree": 0}, "on_each_pair's_order": {"agree": 3, "disagree": 0}}, "r²SCAN against r²SCAN+rVV10": {"on_each_member's_sign": {"agree": 3, "disagree": 0}, "on_each_pair's_order": {"agree": 3, "disagree": 0}, "mean_difference": 0.833, "mean_absolute_difference_as_percent_of_the_mean_size": 2.9, "mean_absolute_difference_in_changes_between_members_as_percent_of_their_mean_size": 7.4}, "PBEsol against r²SCAN+rVV10": {"on_each_member's_sign": {"agree": 3, "disagree": 0}, "on_each_pair's_order": {"agree": 3, "disagree": 0}, "mean_difference": 1.43, "mean_absolute_difference_as_percent_of_the_mean_size": 4.9, "mean_absolute_difference_in_changes_between_members_as_percent_of_their_mean_size": 7.4}, "LDA against r²SCAN+rVV10": {"on_each_member's_sign": {"agree": 3, "disagree": 0}, "on_each_pair's_order": {"agree": 3, "disagree": 0}, "mean_difference": -0.9, "mean_absolute_difference_as_percent_of_the_mean_size": 3.1, "mean_absolute_difference_in_changes_between_members_as_percent_of_their_mean_size": 23.5}}}, {"quantity": "the monoclinic phase's static permittivity normal to the film, with its long axis (when stress-free) at about 55° to the film's normal, its twofold axis at about 55° to the film's normal and the normal within its obtuse angle", "methods_and_checks": ["DFT, for one domain at 0 K, from structures that the learned potential PET-MAD proposed. Each functional has its own relaxations. Against measurements, the static permittivity of stress-free cells in r²SCAN+rVV10 had errors of −31 to +145% (8 values) in HfO2 and its alloys and −11 to +27% (6 values) in ZrO2 and its alloys."], "members": [{"member": "n = 0 (Zr32O64)", "r²SCAN+rVV10": 22.0, "r²SCAN": 22.4, "PBEsol": 22.8, "LDA": 21.4}, {"member": "n = 1 (Zr30Gd2O63)", "r²SCAN+rVV10": 21.5, "r²SCAN": 21.9, "PBEsol": 22.3, "LDA": 20.9}, {"member": "n = 2 (Zr28Gd4O62)", "r²SCAN+rVV10": 21.1, "r²SCAN": 21.5, "PBEsol": 21.8, "LDA": 20.5}], "agreement": {"margin": 0.2, "all methods": {"on_each_member's_sign": {"agree": 3, "disagree": 0}, "on_each_pair's_order": {"agree": 3, "disagree": 0}}, "r²SCAN against r²SCAN+rVV10": {"on_each_member's_sign": {"agree": 3, "disagree": 0}, "on_each_pair's_order": {"agree": 3, "disagree": 0}, "mean_difference": 0.4, "mean_absolute_difference_as_percent_of_the_mean_size": 1.9, "mean_absolute_difference_in_changes_between_members_as_percent_of_their_mean_size": 0.0}, "PBEsol against r²SCAN+rVV10": {"on_each_member's_sign": {"agree": 3, "disagree": 0}, "on_each_pair's_order": {"agree": 3, "disagree": 0}, "mean_difference": 0.767, "mean_absolute_difference_as_percent_of_the_mean_size": 3.6, "mean_absolute_difference_in_changes_between_members_as_percent_of_their_mean_size": 11.1}, "LDA against r²SCAN+rVV10": {"on_each_member's_sign": {"agree": 3, "disagree": 0}, "on_each_pair's_order": {"agree": 3, "disagree": 0}, "mean_difference": -0.6, "mean_absolute_difference_as_percent_of_the_mean_size": 2.8, "mean_absolute_difference_in_changes_between_members_as_percent_of_their_mean_size": 0.0}}}]}